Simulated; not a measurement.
{"formula": "Ca2CoAl4Ge2", "space_group": "I4/mmm", "property": "plasma frequency and Fermi velocity", "method": {"name": "r²SCAN", "program": "The DFT code and BoltzTraP2 26.3.1", "known_error": "In our tests on 28 metals, its plasma frequencies missed the measured ones by 13% in the median and were mostly too high, most of all in the magnets Fe and FeSn, at 1.7 and 2.6 times the measured."}, "notes": ["BoltzTraP2 interpolated the bands from 302 irreducible k-points. The sums over the Fermi surface are at 300 K, without spin–orbit coupling. The plasma frequency is Drude's, unscreened. All electrons are taken to have one mean free path λ, which isn't calculated. Correlations that make electrons heavier are left out."], "structure": {"cell": {"a": 4.11, "c": 20.049}, "sites": [["Ca", "4e", 0, 0, 0.1867], ["Co", "2a", 0, 0, 0], ["Al", "8g", 0, 0.5, 0.065], ["Ge", "4e", 0, 0, 0.3463]], "relaxed_in": "r²SCAN", "starting_structure": "a calculated one, made by putting other elements into a structure from the Materials Project or the Crystallography Open Database and relaxing it with the learned potential PET-OMat"}, "values": {"plasma_frequency_eV": 2.95, "rms_fermi_velocity_1e5_m_per_s": 5.21, "resistivity_times_mean_free_path_1e-16_ohm_m2": 30.6, "lowest_plasma_frequency_eV": 1.68, "highest_plasma_frequency_eV": 3.41, "resistivity_times_mean_free_path_along_best_axis_1e-16_ohm_m2": 23.4, "resistivity_times_mean_free_path_along_worst_axis_1e-16_ohm_m2": 80.0}, "ground_state": {"method": "r²SCAN", "program": "dft", "energy_above_hull_meV_per_atom": 0, "magnetic_order": "none"}, "notes_on_the_results": {"notes": ["The plasma frequency is 3.41 eV in the ab plane and 1.68 along c, with a root mean square of 2.95. On their own k-mesh, these sums have 0.23 states per eV and atom at the Fermi level.", "The resistivity times λ is 23.4 × 10⁻¹⁶ Ω m² in the ab plane and 80.0 along c, with a harmonic mean of 30.6."]}, "run_times": {"this_property": ["r²SCAN single point with band energies (9 atoms, 256 k-points, bands at 60 k-points): 22 s on 4 vCPUs (AMD EPYC).", "r²SCAN single point with band energies, 4 runs (9 atoms, 256 k-points): from 11 s (bands at 302 k-points) to 18 s (bands at 320 k-points) on 16 vCPUs (AMD EPYC), summing to 60 s.", "BoltzTraP2, band interpolation and Boltzmann transport, 3 runs (9 atoms, 3 bands): from 4 s (60 irreducible k-points) to 4 s (302 irreducible k-points) on 4 vCPUs (AMD EPYC), summing to 12 s.", "Together these used 18 vCPU-minutes."]}}